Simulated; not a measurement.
{"formula": "AgTaO(SeO3)2", "space_group": "Cmcm", "property": "Seebeck coefficient against doping and temperature", "of": {"carriers": "electrons"}, "method": {"name": "Boltzmann equation at a constant relaxation time, on HSE06's bands with spin–orbit coupling, as our own script fitted them to its levels and r²SCAN's", "program": "The DFT code and BoltzTraP2 26.3.1", "known_error": "In our only tests with gaps over 1 eV in r²SCAN, on three oxides and TiCoSb, whose gaps reach 2.2 eV, it fell short of all 14 measured coefficients, typically by a third."}, "notes": ["BoltzTraP2 interpolated the bands from 209 k-points that symmetry leaves distinct, and misses further points near the edges by about 1 meV.", "Each mass is that of one parabolic band with as many electrons and the same conductivity or Seebeck coefficient.", "The values without an axis are for grains of all orientations side by side.", "While one sign of carrier conducts, the coefficient depends on how the relaxation time changes with energy, and not on its length. The second set of values has scattering in proportion to the density of states, which in doped crystals missed measurements by more, nearly always falling short, and sometimes had the wrong sign.", "Doping only moves the Fermi level in the static crystal's bands, which is crude at 10²¹ per cm³. Phonon drag and polarons are left out, and whether the crystal can be so doped or so heated isn't calculated.", "The remaining notes are on the crystal's structure and ground state.", "r²SCAN+rVV10 puts Cu's and Ag's filled d levels too high, so such a compound's gap is typically 0.8 to 1.5 eV too narrow, and can close.", "With spin–orbit coupling a gap in r²SCAN+rVV10 is usually too narrow, so it needn't be nearer the real one than the gap without."], "caution": "Some of these results are doubtful; see the notes after them.", "structure": {"cell": {"a": 10.675, "b": 7.766, "c": 7.28}, "sites": [["Ag", "4a", 0, 0, 0], ["Ta", "4b", 0, 0.5, 0], ["Se", "8g", 0.2128, 0.2368, 0.25], ["O", "4c", 0, 0.5838, 0.25], ["O", "8g", 0.1469, 0.0425, 0.25], ["O", "16h", 0.1317, 0.3291, 0.0656]], "relaxed_in": "r²SCAN+rVV10", "starting_structure": "a measured one from the Crystallography Open Database"}, "values": {"net_doping_per_cm3": [1e+18, 1e+19, 1e+20, 1e+21], "seebeck_coefficient_microvolt_per_K": {"300 K": [-638, -440, -245, -68], "600 K": [-709, -511, -313, -127], "900 K": [-754, -556, -358, -169]}, "seebeck_coefficient_with_scattering_by_density_of_states_microvolt_per_K": {"300 K": [-579, -383, -200, -45], "600 K": [-673, -475, -280, -101], "900 K": [-722, -524, -327, -141]}, "seebeck_coefficient_by_axis_microvolt_per_K": {"a": {"300 K": [-611, -413, -218, -30], "600 K": [-676, -477, -280, -97], "900 K": [-729, -530, -334, -154]}, "b": {"300 K": [-636, -437, -240, -47], "600 K": [-693, -494, -296, -106], "900 K": [-742, -544, -346, -162]}, "c": {"300 K": [-642, -444, -249, -72], "600 K": [-714, -515, -318, -131], "900 K": [-757, -559, -361, -170]}}, "conductivity_over_relaxation_time_1e18_per_ohm_m_s": {"300 K": [0.019, 0.19, 1.9, 15], "600 K": [0.015, 0.15, 1.5, 13], "900 K": [0.013, 0.13, 1.3, 12]}, "conductivity_over_relaxation_time_by_axis_1e18_per_ohm_m_s": {"a": {"300 K": [0.0061, 0.061, 0.57, 3.0], "600 K": [0.0038, 0.038, 0.36, 2.4], "900 K": [0.0028, 0.028, 0.27, 2.2]}, "b": {"300 K": [0.0037, 0.036, 0.36, 2.5], "600 K": [0.0027, 0.027, 0.26, 2.0], "900 K": [0.0021, 0.021, 0.21, 1.7]}, "c": {"300 K": [0.048, 0.48, 4.7, 38], "600 K": [0.039, 0.39, 3.9, 34], "900 K": [0.034, 0.34, 3.4, 31]}}, "fermi_level_above_the_conduction_band_bottom_eV": {"300 K": [-0.13, -0.07, 0.0, 0.1], "600 K": [-0.31, -0.19, -0.07, 0.08], "900 K": [-0.52, -0.34, -0.16, 0.05]}, "conductivity_mass_in_electron_masses": {"300 K": [1.5, 1.5, 1.5, 1.9], "600 K": [1.8, 1.8, 1.9, 2.2], "900 K": [2.2, 2.2, 2.2, 2.4]}, "seebeck_mass_in_electron_masses": {"300 K": [3.1, 3.1, 3.0, 2.3], "600 K": [2.7, 2.7, 2.6, 2.4], "900 K": [2.5, 2.5, 2.5, 2.4]}, "highest_power_factor_over_relaxation_time_1e10_W_per_m_K2_s": {"300 K": 13, "600 K": 22, "900 K": 33}, "doping_at_that_power_factor_per_cm3": {"300 K": 2e+20, "600 K": 5e+20, "900 K": 1e+21}, "seebeck_coefficient_at_that_power_factor_microvolt_per_K": {"300 K": -175, "600 K": -173, "900 K": -169}, "gap_of_these_bands_eV": 3.59}, "ground_state": {"method": "r²SCAN+rVV10", "program": "dft", "energy_above_hull_meV_per_atom": 0, "magnetic_order": "none"}, "notes_on_the_results": {"notes": ["The bands are r²SCAN's, corrected by a fit to HSE06's own levels at 38 k-points. Near the edges the fit misses a point that is left out of it by about 4 meV, on average.", "The bands have a gap of 3.59 eV, against a gap of 2.40 eV in r²SCAN with spin–orbit coupling.", "Within 0.3 eV of their bottom, the conduction bands have minima at the zone-boundary point k = (1, 0, 0) (one valley) and at the zone-boundary point k = (1, 0, 0) (one valley, 0.13 eV higher). Here k is in the reciprocal axes of the conventional cell. Valleys with a barrier of under 15 meV between them count as one.", "The highest power factor is sought among the dopings of 10¹⁷ to 10²¹ per cm³ that give the coefficient the carriers' own sign, and leave the Fermi level within 0.5 eV of the gap. At 900 K it is still rising at one of those limits."]}, "run_times": {"this_property": ["r²SCAN single point, 2 runs (22 atoms): 14 s (36 k-points) and 23 s (128 k-points) on 4 vCPUs (AMD EPYC).", "r²SCAN single point with band energies (22 atoms, 36 k-points, bands at 53 k-points): 12 s on 16 vCPUs (AMD EPYC).", "r²SCAN single point with band energies (22 atoms, 36 k-points, bands at 21 k-points): 20 s on 4 vCPUs (AMD EPYC).", "r²SCAN+SOC single point with band energies, 7 runs (22 atoms, 36 k-points): from 13 s (bands at 4 k-points) to 55 s (bands at 72 k-points) on 16 vCPUs (AMD EPYC), summing to 3.9 min.", "Gaussian-process model of a hybrid's correction to the bands, 3 runs: 2 to 3 s each on 4 vCPUs (AMD EPYC), summing to 7 s.", "HSE06+SOC single point with band energies, 5 runs (22 atoms, 3×3×3 k-mesh, bands at 6 k-points, light settings): 1.8 to 1.9 min each on 32 vCPUs (AMD EPYC), summing to 9.2 min.", "BoltzTraP2, band interpolation and Boltzmann transport (22 atoms, 11 bands, 209 irreducible k-points): 8 s on 4 vCPUs (AMD EPYC).", "BoltzTraP2, band interpolation and search for valleys (22 atoms, 11 bands, 209 irreducible k-points): 4 s on 4 vCPUs (AMD EPYC).", "Together these used 6.1 vCPU-hours."]}}